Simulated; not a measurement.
{"formula": "La5NiTe2", "space_group": "Pbam", "property": "electric field gradients and quadrupole couplings", "method": {"name": "r²SCAN+rVV10", "program": "our DFT code", "known_error": "In our tests on 74 crystals, none a known magnet or with a U, 83 quadrupole couplings lay typically 10% from the measured ones, but small ones can be far off, and in four salts with nearly degenerate d orbitals Fe's Mössbauer splittings were mostly 1.6 to 3 times too large."}, "notes": ["The gradients are for atoms at rest. Vzz is the tensor's principal value of largest size. A coupling is the size of eQVzz/h, for the isotope's tabulated quadrupole moment Q (Stone, IAEA, INDC(NDS)-0833, 2021). A site's number counts its element's sites in the structure's order.", "Spin–orbit coupling is left out, which can move the gradients at and beside Te. In our tests it moved some heavy elements' by next to nothing, and Bi's in Bi₂Se₃ by over half.", "The gradient at Ni is less sure than the known error says. In our repeats of gradients over 0.3 × 10²¹ V/m² that passed our other checks, our DFT code's and VASP's sizes differed by over a quarter at 17 of 48 sites of Ni and 12 of 44 of Ir, against 4% of all others.", "The gradients are those of the magnetic state, whose order, uneven filling of the orbitals or slight distortion can give a site a gradient or an asymmetry that the structure's symmetry forbids. Where it makes a site's atoms differ, the largest is given. An NQR line leaves out the hyperfine field of that order, which would split it."], "caution": "Some of these results are doubtful; see the notes after them.", "structure": {"cell": {"a": 8.155, "b": 12.764, "c": 4.653}, "sites": [["La", "2a", 0, 0, 0], ["La", "4g", 0.1138, 0.3084, 0], ["La", "4h", 0.2061, 0.5583, 0.5], ["Ni", "2c", 0, 0.5, 0], ["Te", "4h", 0.0957, 0.8221, 0.5]], "relaxed_in": "r²SCAN+rVV10", "starting_structure": "a calculated one from the Alexandria database"}, "values": {"sites": {"La1": {"Vzz_1e21_V_per_m2": 13.1, "asymmetry": 0.88, "Vzz_axis": "at 90° to its shortest bond (to Te)", "isotope": "139La", "quadrupole_coupling_size_MHz": 65.1, "highest_NQR_line_MHz": 12.8}, "La2": {"Vzz_1e21_V_per_m2": 3.93, "asymmetry": 0.09, "Vzz_axis": "at 28° to its shortest bond (to Ni)", "isotope": "139La", "quadrupole_coupling_size_MHz": 19.6, "highest_NQR_line_MHz": 4.19}, "La3": {"Vzz_1e21_V_per_m2": 8.35, "asymmetry": 0.02, "Vzz_axis": "at 68° to its shortest bond (to Ni)", "isotope": "139La", "quadrupole_coupling_size_MHz": 41.6, "highest_NQR_line_MHz": 8.92}, "Ni": {"Vzz_1e21_V_per_m2": 11.6, "asymmetry": 0.16, "isotope": "61Ni", "quadrupole_coupling_size_MHz": 45.4, "highest_NQR_line_MHz": 22.8}, "Te": {"Vzz_1e21_V_per_m2": 2.03, "asymmetry": 0.32}}}, "ground_state": {"method": "r²SCAN+rVV10", "program": "our DFT code", "energy_above_hull_meV_per_atom": 18, "magnetic_order": "ferromagnetic", "kind_of_order_is_decided_in_this_method": false}, "notes_on_the_results": {"notes": ["At Ni and Te, a coarser mesh of k-points may change the gradient by up to a quarter, or by 0.04 × 10²¹ V/m² where it is small.", "Where the asymmetry is near 1, Vzz's sign and axis say little.", "The remaining notes are on the crystal's structure and ground state.", "The magnetic order is undecided, since the lowest states are too close to rank with confidence. DFT often gives a metal weak moments that the real one lacks, so this one's may not be real."]}, "run_times": {"this_property": ["Our DFT code, r²SCAN+rVV10 single point with electric field gradients, 2 runs (16 atoms, spin-polarised): 85 s (180 k-points) and 2.2 min (396 k-points) on 16 vCPUs (AMD EPYC)."]}}